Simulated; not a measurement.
{"material": "amorphous Si₀.₉Ga₀.₁O₁.₆₇N₀.₁₉ on 4H-SiC", "family": "amorphous insulators on GaN and silicon carbide", "design": {"channel": "4H-SiC", "host": "Si", "guest": "Ga", "share": 0.1, "nitrogen": 0.1}, "what": "one cell of amorphous Si₀.₉Ga₀.₁O₁.₆₇N₀.₁₉", "formula": "Ga4N8O68Si37", "method": "Quenched from the melt with the learned potential PET-MAD, which also gave the vibrations, and relaxed with its cell in r²SCAN (our DFT code). The gap with vibrations is from one snapshot, so its difference from the gap at rest is noisy. A gap is at Γ. It passes over one filled level for every 20 anions, and up to as many empty ones that are spread over fewer than ten atoms. The optical permittivity is from r²SCAN in VASP.", "check_against_measurements": {"summary": "Barriers for holes were compared with 18 photoemission values from three groups, mostly of simple oxides on GaN. A change of insulator within one group's values was 0.63 eV off, against 1.03 eV for predicting no change, but among the metal oxides alone it was hardly better than predicting no change. Barriers for electrons failed the same check (1.6 eV off, no better than no change), and oxynitrides, the interface's own dipole and the other properties are unchecked.", "properties": {"barrier for holes": {"bar": "missed, with an error in a change of 0.63 eV, where 0.5 was allowed and predicting no change gives 1.03", "least_change_taken_as_resolved": "0.65 eV"}}, "failed": {"barrier for electrons": "an error in a change of 1.63 eV, against a bar of 0.50 and 1.60 for predicting no change"}}, "known_limit": "Against 12 measured cases on GaN and SiC, ten of this method's conduction edges were within about 0.8 eV, as often high as low. MgO's was about 3 eV too low, and that of an oxide of Al and Ti 1.5 eV too high. So a change in the barrier for electrons between insulators was no better than predicting none.", "caveats": ["By our own rule, a cell is partly crystallised if its cations' strongest Bragg peak is over half a perfect crystal's. Glassy ones have 0.15 to 0.4 of it, and some lie between.", "The hybrid's gaps of these glasses can miss those of real films by about 2 eV either way. Silica's is 9.9 eV against a measured 8.9 (Afanas'ev and Stesmans, 2000), and MgO's barriers on GaN are 2.3 eV for holes and 0.1 for electrons, against a measured 1.2 and 2.8 (Supardan and colleagues, 2019)."], "quench_ps": 13.8, "partly_crystallised": false, "density_g_cm3": 2.431, "optical_permittivity_zz": 2.331, "gap_ev": {"r2scan": 4.759, "hse06": 5.919, "dielectric_dependent_pbe0": 8.529, "dielectric_dependent_pbe0_with_vibrations": 8.37}, "cations": {"Ga": {"anions_around": 3.75, "median_bond_angstrom": 1.818}, "Si": {"anions_around": 4.0, "median_bond_angstrom": 1.626}}, "largest_force_left_ev_angstrom": 0.043, "structure_from_learned_potential": {"lattice_angstrom": [[11.978, 0.0, 0.0], [0.0, 11.978, 0.0], [0.0, 0.0, 11.978]], "sites_fractional": [["N", 0.5641, 0.353, 0.0379], ["O", 0.3826, 0.1344, 0.7755], ["N", 0.4093, 0.1444, 0.202], ["O", 0.0726, 0.4873, 0.379], ["N", 0.6577, 0.3455, 0.3836], ["O", 0.5353, 0.963, 0.2756], ["O", 0.9175, 0.7987, 0.712], ["Si", 0.2298, 0.1501, 0.5179], ["O", 0.4691, 0.557, 0.0649], ["O", 0.9048, 0.6761, 0.3664], ["O", 0.5399, 0.4637, 0.8361], ["N", 0.5142, 0.8947, 0.5004], ["O", 0.6191, 0.5969, 0.6866], ["O", 0.5542, 0.0785, 0.6709], ["Si", 0.0705, 0.5243, 0.6496], ["O", 0.9782, 0.4565, 0.5744], ["Si", 0.3841, 0.7816, 0.7781], ["Si", 0.2126, 0.8374, 0.9337], ["O", 0.045, 0.2839, 0.4398], ["O", 0.2627, 0.8092, 0.0529], ["O", 0.9897, 0.1295, 0.0706], ["Si", 0.4047, 0.1745, 0.344], ["Si", 0.3246, 0.2274, 0.1104], ["Si", 0.9787, 0.7817, 0.9971], ["Si", 0.5005, 0.0375, 0.1643], ["O", 0.7371, 0.546, 0.3047], ["Si", 0.5207, 0.9408, 0.9473], ["O", 0.1054, 0.1004, 0.5007], ["O", 0.5955, 0.6598, 0.9124], ["Si", 0.7078, 0.9921, 0.065], ["Si", 0.1264, 0.0353, 0.8296], ["Si", 0.9194, 0.6804, 0.7763], ["O", 0.2928, 0.0384, 0.5777], ["O", 0.1435, 0.9963, 0.1116], ["O", 0.7375, 0.9117, 0.1704], ["O", 0.0582, 0.1285, 0.2797], ["Ga", 0.9458, 0.7063, 0.2265], ["O", 0.2531, 0.2593, 0.5929], ["N", 0.0435, 0.7441, 0.1204], ["O", 0.7326, 0.3705, 0.9308], ["Si", 0.7985, 0.0859, 0.5075], ["O", 0.853, 0.0137, 0.6083], ["Si", 0.7349, 0.5633, 0.627], ["N", 0.1143, 0.9673, 0.7036], ["O", 0.5232, 0.4449, 0.2382], ["Ga", 0.451, 0.9927, 0.6071], ["O", 0.3107, 0.332, 0.7969], ["O", 0.7993, 0.0676, 0.9995], ["O", 0.6948, 0.0232, 0.4418], ["Si", 0.5184, 0.1356, 0.7873], ["Si", 0.9874, 0.4053, 0.4474], ["Si", 0.7581, 0.4126, 0.3027], ["Ga", 0.9617, 0.9345, 0.6744], ["O", 0.1457, 0.6921, 0.3646], ["O", 0.1938, 0.2106, 0.1367], ["O", 0.2906, 0.5358, 0.4224], ["O", 0.7333, 0.4294, 0.5954], ["Si", 0.551, 0.5941, 0.8021], ["O", 0.4315, 0.6635, 0.5439], ["O", 0.1723, 0.1636, 0.8286], ["Si", 0.219, 0.9228, 0.6202], ["Si", 0.7497, 0.3381, 0.4952], ["O", 0.1682, 0.894, 0.3006], ["O", 0.3539, 0.3602, 0.1252], ["O", 0.152, 0.4286, 0.6964], ["O", 0.2238, 0.9698, 0.8971], ["Si", 0.7711, 0.6538, 0.3809], ["Si", 0.298, 0.2084, 0.8509], ["O", 0.573, 0.2557, 0.8112], ["O", 0.2664, 0.7628, 0.835], ["O", 0.9075, 0.6993, 0.9119], ["O", 0.7457, 0.6342, 0.5118], ["O", 0.3317, 0.8002, 0.4141], ["Si", 0.5976, 0.3568, 0.8964], ["O", 0.4889, 0.1017, 0.4241], ["Si", 0.1982, 0.8125, 0.3981], ["O", 0.7674, 0.3679, 0.1737], ["Si", 0.3926, 0.537, 0.5125], ["O", 0.7004, 0.7573, 0.3259], ["O", 0.3422, 0.201, 0.978], ["Si", 0.6994, 0.4051, 0.0612], ["O", 0.4616, 0.8638, 0.8533], ["O", 0.9208, 0.9036, 0.0197], ["O", 0.8979, 0.1078, 0.4175], ["O", 0.9945, 0.0408, 0.8691], ["O", 0.5441, 0.0616, 0.8939], ["Si", 0.1614, 0.5757, 0.4296], ["O", 0.139, 0.6007, 0.5608], ["O", 0.6006, 0.7312, 0.1259], ["Si", 0.931, 0.0358, 0.992], ["O", 0.082, 0.8129, 0.9149], ["Si", 0.0988, 0.1135, 0.1519], ["O", 0.4506, 0.9599, 0.0634], ["O", 0.7606, 0.2127, 0.5465], ["N", 0.3522, 0.8518, 0.649], ["O", 0.6896, 0.5392, 0.0686], ["O", 0.6191, 0.0831, 0.1158], ["O", 0.3561, 0.4587, 0.6177], ["Si", 0.4703, 0.4291, 0.114], ["Si", 0.5679, 0.9884, 0.4056], ["Si", 0.7117, 0.7791, 0.1898], ["Si", 0.5276, 0.3938, 0.3625], ["O", 0.8182, 0.7119, 0.1446], ["Ga", 0.1568, 0.851, 0.1555], ["O", 0.156, 0.8573, 0.5206], ["N", 0.8561, 0.3827, 0.403], ["Si", 0.4157, 0.7944, 0.5186], ["O", 0.8241, 0.6004, 0.7209], ["O", 0.6468, 0.9045, 0.9788], ["O", 0.0298, 0.6038, 0.7488], ["Si", 0.5875, 0.6247, 0.044], ["Si", 0.0227, 0.1547, 0.4048], ["O", 0.2807, 0.1571, 0.3942], ["O", 0.5026, 0.487, 0.4558], ["Si", 0.27, 0.3702, 0.6736], ["O", 0.438, 0.6602, 0.7664], ["O", 0.4293, 0.303, 0.3711]]}, "structure_after_r2scan": {"lattice_angstrom": [[12.284, -0.229, -0.199], [-0.229, 11.874, -0.195], [-0.199, -0.195, 11.801]], "sites_fractional": [["N", 0.5574, 0.3622, 0.0333], ["O", 0.3765, 0.1268, 0.779], ["N", 0.4164, 0.1472, 0.2024], ["O", 0.0689, 0.4701, 0.3762], ["N", 0.6553, 0.3472, 0.3824], ["O", 0.5382, 0.9666, 0.2721], ["O", 0.9181, 0.7964, 0.7138], ["Si", 0.2267, 0.1419, 0.5106], ["O", 0.472, 0.5653, 0.0708], ["O", 0.91, 0.6819, 0.3715], ["O", 0.5337, 0.4747, 0.8311], ["N", 0.5059, 0.8918, 0.4964], ["O", 0.6263, 0.6066, 0.6899], ["O", 0.5424, 0.0838, 0.6658], ["Si", 0.0772, 0.5225, 0.6498], ["O", 0.9805, 0.4534, 0.5762], ["Si", 0.385, 0.7859, 0.7741], ["Si", 0.2149, 0.8357, 0.9361], ["O", 0.0292, 0.2731, 0.4503], ["O", 0.2623, 0.8105, 0.0589], ["O", 0.011, 0.1262, 0.0557], ["Si", 0.4063, 0.1717, 0.3474], ["Si", 0.3291, 0.2288, 0.1153], ["Si", 0.9855, 0.7762, 0.9959], ["Si", 0.5082, 0.045, 0.1634], ["O", 0.7396, 0.5501, 0.3072], ["Si", 0.5284, 0.9524, 0.9423], ["O", 0.1047, 0.0899, 0.4879], ["O", 0.5928, 0.6718, 0.9165], ["Si", 0.7144, 0.0009, 0.0714], ["Si", 0.1262, 0.0315, 0.8289], ["Si", 0.9255, 0.6769, 0.7738], ["O", 0.2856, 0.0319, 0.5711], ["O", 0.1558, 0.9969, 0.1251], ["O", 0.7465, 0.9234, 0.1771], ["O", 0.0476, 0.1316, 0.2732], ["Ga", 0.9484, 0.7118, 0.2301], ["O", 0.2462, 0.2539, 0.5909], ["N", 0.0432, 0.7394, 0.1217], ["O", 0.7198, 0.3799, 0.9259], ["Si", 0.7995, 0.0817, 0.5091], ["O", 0.854, 0.0157, 0.6138], ["Si", 0.7347, 0.5648, 0.6285], ["N", 0.115, 0.9632, 0.7002], ["O", 0.5253, 0.4486, 0.2429], ["Ga", 0.4405, 0.9927, 0.5997], ["O", 0.3117, 0.3289, 0.7979], ["O", 0.8117, 0.0663, 0.0065], ["O", 0.6894, 0.0205, 0.4481], ["Si", 0.51, 0.1399, 0.7844], ["Si", 0.9817, 0.3971, 0.4483], ["Si", 0.7538, 0.4154, 0.3031], ["Ga", 0.9593, 0.9367, 0.6829], ["O", 0.1475, 0.6727, 0.3565], ["O", 0.2034, 0.2126, 0.149], ["O", 0.287, 0.5165, 0.4156], ["O", 0.7284, 0.4295, 0.5951], ["Si", 0.5515, 0.6051, 0.7996], ["O", 0.4173, 0.662, 0.5374], ["O", 0.1712, 0.162, 0.8314], ["Si", 0.2148, 0.9154, 0.6189], ["Si", 0.7491, 0.3365, 0.4939], ["O", 0.1454, 0.8828, 0.3089], ["O", 0.3569, 0.3647, 0.1275], ["O", 0.1559, 0.4287, 0.7001], ["O", 0.2177, 0.97, 0.9038], ["Si", 0.7791, 0.6603, 0.386], ["Si", 0.2971, 0.2056, 0.852], ["O", 0.5557, 0.2672, 0.8007], ["O", 0.2738, 0.7663, 0.8367], ["O", 0.9112, 0.691, 0.911], ["O", 0.7514, 0.6385, 0.5164], ["O", 0.3205, 0.801, 0.4068], ["Si", 0.5869, 0.3679, 0.8906], ["O", 0.4865, 0.0989, 0.4284], ["Si", 0.1889, 0.799, 0.3975], ["O", 0.7594, 0.3729, 0.1699], ["Si", 0.3877, 0.5293, 0.5099], ["O", 0.714, 0.7667, 0.3345], ["O", 0.3409, 0.1991, 0.9813], ["Si", 0.6919, 0.4138, 0.0586], ["O", 0.4668, 0.8739, 0.845], ["O", 0.9313, 0.8996, 0.0156], ["O", 0.8936, 0.0911, 0.4146], ["O", 0.9922, 0.0298, 0.8567], ["O", 0.5523, 0.075, 0.892], ["Si", 0.1632, 0.559, 0.4244], ["O", 0.1482, 0.5905, 0.5579], ["O", 0.6076, 0.7426, 0.1335], ["Si", 0.9365, 0.0309, 0.9861], ["O", 0.0876, 0.8015, 0.9145], ["Si", 0.1071, 0.1143, 0.1539], ["O", 0.4579, 0.9681, 0.0559], ["O", 0.7678, 0.2124, 0.5435], ["N", 0.3472, 0.8514, 0.645], ["O", 0.6861, 0.5491, 0.0708], ["O", 0.6281, 0.0912, 0.1217], ["O", 0.3535, 0.4546, 0.6175], ["Si", 0.471, 0.4359, 0.1157], ["Si", 0.564, 0.987, 0.4078], ["Si", 0.7209, 0.7898, 0.1977], ["Si", 0.5289, 0.3954, 0.3667], ["O", 0.821, 0.723, 0.1502], ["Ga", 0.1569, 0.849, 0.1586], ["O", 0.151, 0.8367, 0.5234], ["N", 0.8513, 0.3817, 0.4019], ["Si", 0.4061, 0.7924, 0.5116], ["O", 0.8305, 0.5908, 0.7218], ["O", 0.6494, 0.9153, 0.9784], ["O", 0.0361, 0.609, 0.7444], ["Si", 0.5881, 0.6343, 0.0482], ["Si", 0.0147, 0.1446, 0.4022], ["O", 0.2834, 0.1506, 0.3904], ["O", 0.5016, 0.4892, 0.4624], ["Si", 0.2676, 0.3676, 0.6745], ["O", 0.4415, 0.667, 0.7598], ["O", 0.4318, 0.3023, 0.3784]]}, "run_times": ["r²SCAN and HSE06 on the channel's crystal in our DFT code (8 atoms): 8 s on 16 vCPUs (Intel Xeon).", "melt, quench and vibrations of the glass with PET-MAD, 6 runs (117 atoms): 2,548 to 3,934 s each on 4 vCPUs (AMD EPYC).", "r²SCAN relaxation of the glass in our DFT code, 6 runs (117 atoms): 154 to 211 s each on 16 vCPUs (AMD EPYC).", "levels of the glass in our DFT code, once with HSE06 and twice with dielectric-dependent PBE0, 6 runs (117 atoms): 202 to 371 s each on 16 vCPUs (AMD EPYC).", "melt and quench of the insulator on the channel with PET-MAD, 10 runs (291 atoms): 1,149 to 1,743 s each on 16 vCPUs (AMD EPYC, Intel Xeon).", "r²SCAN relaxation of the stack in our DFT code, 10 runs (387 atoms): 165 to 654 s each on 16 vCPUs (AMD EPYC, Intel Xeon)."]}